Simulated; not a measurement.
{"formula": "Cu2SnS3", "space_group": "Cc", "property": "core-level shift in X-ray photoemission", "of": {"line": "Sn 3d", "reference": "white tin, in space group 141"}, "method": {"name": "r²SCAN without spin–orbit coupling, with a core electron lifted to the Fermi level on one atom in a supercell of 36 atoms, and the valence electrons relaxed (ΔSCF). Our own script subtracts the reference crystal's result", "program": "VASP 6.6.1", "known_error": "In our tests on 43 lines of metals it missed the measured shifts by 0.3 eV on average, and Pd's and Pt's in intermetallics were about 0.6 too high."}, "notes": ["A positive shift is a higher binding energy than the reference's. The initial-state part is from the level's depth in the ground state, and the screening part is positive where the hole is screened less well than in the reference. Satellites, vibrations and surfaces are left out.", "The level's depth is from the crystal's own cell, and the screening part from two runs of the supercell with the same settings, with the hole and without. There the hole's atom is a species of its own, and the others may have softer PAW files.", "The reference was calculated at its measured structure.", "The remaining notes are on the crystal's structure and ground state.", "r²SCAN puts Cu's and Ag's filled d levels too high, so such a compound's gap is typically 0.6 to 1.1 eV too narrow, and can close."], "caution": "Some of these results are doubtful; see the notes after them.", "structure": {"cell": {"a": 6.642, "b": 11.503, "c": 6.664, "beta": 109.65}, "sites": [["Cu", "4a", 0, 0.0816, 0], ["Cu", "4a", 0.0091, 0.2478, 0.4991], ["Sn", "4a", 0.0205, 0.4071, 0.0164], ["S", "4a", 0.3707, 0.0904, 0.1166], ["S", "4a", 0.3752, 0.2608, 0.6348], ["S", "4a", 0.4056, 0.4154, 0.135]], "relaxed_in": "r²SCAN", "starting_structure": "a measured one from the Crystallography Open Database"}, "values": {"binding_energy_from_the_fermi_level_eV": 486.49, "binding_energy_shift_eV": 1.59, "initial_state_part_eV": 1.15, "screening_part_eV": 0.44, "counted_from": "the Fermi level", "reference_counted_from": "the Fermi level"}, "ground_state": {"method": "r²SCAN", "program": "our DFT code", "energy_above_hull_meV_per_atom": 19, "magnetic_order": "none"}, "notes_on_the_results": {"notes": ["The supercell has few carriers with which to screen the hole, and its Fermi level rises by 0.2 eV, so the energy may be too high by up to that much."]}, "run_times": {"this_property": ["VASP, r²SCAN ground state with its core levels, 2 runs: 51 s (2 atoms, 4,320 k-points) and 6.9 min (12 atoms, 448 k-points) on 16 vCPUs (AMD EPYC).", "VASP, r²SCAN ΔSCF core-level binding energy from a ground state and a core-hole run, 2 runs: 2.8 min (32 atoms, 3×3×3 k-mesh) and 12 min (36 atoms, 36 k-points) on 16 vCPUs.", "Together these used 5.9 vCPU-hours.", "Its runs, timed or not, include those on its reference."]}}